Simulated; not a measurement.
{"formula": "LiFeBr4", "space_group": "I-4", "property": "magnetic ground state among collinear orders", "method": {"name": "r²SCAN+U+rVV10 (U = 2.5 eV on Fe)", "program": "dft", "known_error": "On oxides and halides with a U in our tests, it told rightly whether a magnet has a net moment or is an antiferromagnet in 158 of 184, missed measured ordered moments by 0.3 μB on average, and gave an order to 10 of 11 that really have none. Its competing phases and elements may have used any of our builds. Put on one zero, their energies agreed within 0.13 meV per atom in nine of ten, but about one magnetic run in fifty ended in another state."}, "notes": ["The moments are spins alone, and a site's is that within a sphere whose radius is about 0.4 of its atom's shortest bond.", "In our tests on five chlorides and bromides, the gap in r²SCAN with a U was up to 1.5 eV too narrow."], "caution": "Some of these results are doubtful; see the notes after them.", "values": {"magnetic_order": "antiferromagnetic", "kind_of_order_is_decided_in_this_method": true, "net_moment_μB_per_formula_unit": 0.0, "site_moments_μB": {"Fe": [3.9, -3.9], "Br": [0.13, -0.13]}, "list_of_orders": [{"order": "the ground state's order (spins opposed in half of the Fe–Fe pairs at 5.71 Å and half at 6.78 Å)", "energy_meV_per_magnetic_atom": -4.9}, {"order": "spins opposed in none of the Fe–Fe pairs at 5.71 Å and all at 6.78 Å", "energy_meV_per_magnetic_atom": -4.6}, {"order": "spins opposed in all of the Fe–Fe pairs at 5.71 Å and half at 6.78 Å", "energy_meV_per_magnetic_atom": -2.9}, {"order": "parallel spins", "energy_meV_per_magnetic_atom": 0}]}, "structure": {"cell": {"a": 5.712, "c": 10.882}, "sites": [["Li", "2a", 0, 0, 0], ["Fe", "2c", 0, 0.5, 0.25], ["Br", "8g", 0.2505, 0.2688, 0.1276]], "relaxed_in": "r²SCAN+U+rVV10 (U = 2.5 eV on Fe)", "starting_structure": "a calculated one from the Open Quantum Materials Database"}, "ground_state": {"method": "r²SCAN+U+rVV10", "program": "dft", "energy_above_hull_meV_per_atom": 32}, "notes_on_the_results": {"notes": ["By their coarse meshes of k-points, the list's energies can be several meV off.", "Another structure of this formula, one from the Materials Project in space group P2_1/c, lies 9 meV per atom below the crystal.", "Spins are opposed in half of the Fe–Fe pairs at 5.71 Å and in half at 6.78 Å. The spins form alternating (101) layers, 5.1 Å apart.", "This is the lowest state found from eight collinear starts. The list's distances and energies, per Fe, are from rougher runs with fewer k-points, on the structure relaxed from parallel spins. With the full k-points, and relaxed only where that promised a gain, this state lies 4.9 meV per Fe below parallel spins. Relaxing this order promised next to no gain, so its structure is the one to which the parallel start relaxed. The list leaves out the state without moments, which lies at +3804."]}}